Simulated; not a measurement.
{"formula": "CsK2MnBr5", "space_group": "I4/mcm", "property": "magnetic ground state among collinear orders", "method": {"name": "r²SCAN+U+rVV10 (U = 1.7 eV on Mn)", "program": "dft", "known_error": "On oxides and halides with a U in our tests, it told rightly whether a magnet has a net moment or is an antiferromagnet in 158 of 184, missed measured ordered moments by 0.3 μB on average, and gave an order to 10 of 11 that really have none. Its competing phases and elements may have used any of our builds. Put on one zero, their energies agreed within 0.13 meV per atom in nine of ten, but about one magnetic run in fifty ended in another state."}, "notes": ["The moments are spins alone, and a site's is that within a sphere whose radius is about 0.4 of its atom's shortest bond.", "In our tests on five chlorides and bromides, the gap in r²SCAN with a U was up to 1.5 eV too narrow."], "caution": "Some of these results are doubtful; see the notes after them.", "structure": {"cell": {"a": 8.958, "c": 15.024}, "sites": [["Cs", "4a", 0, 0, 0.25], ["K", "8h", 0.1578, 0.6578, 0], ["Mn", "4b", 0, 0.5, 0.25], ["Br", "4c", 0, 0, 0], ["Br", "16l", 0.1508, 0.6508, 0.3567]], "relaxed_in": "r²SCAN+U+rVV10 (U = 1.7 eV on Mn)", "starting_structure": "a calculated one from the Alexandria database"}, "values": {"magnetic_order": "antiferromagnetic", "kind_of_order_is_decided_in_this_method": true, "net_moment_μB_per_formula_unit": 0.0, "site_moments_μB": {"Mn": [4.4, -4.4]}, "list_of_orders": [{"order": "the ground state's order (spins opposed in all of the Mn–Mn pairs at 6.33 Å and all at 7.51 Å)", "energy_meV_per_magnetic_atom": -0.8}, {"order": "spins opposed in half of the Mn–Mn pairs at 6.33 Å and all at 7.51 Å", "energy_meV_per_magnetic_atom": -0.6}, {"order": "spins opposed in none of the Mn–Mn pairs at 6.33 Å and all at 7.51 Å", "energy_meV_per_magnetic_atom": -0.4}, {"order": "spins opposed in half of the Mn–Mn pairs at 6.33 Å and half at 7.51 Å", "energy_meV_per_magnetic_atom": -0.4}, {"order": "parallel spins", "energy_meV_per_magnetic_atom": 0}]}, "ground_state": {"method": "r²SCAN+U+rVV10", "program": "dft", "energy_above_hull_meV_per_atom": 23}, "notes_on_the_results": {"notes": ["By their coarse meshes of k-points, the list's energies can be several meV off.", "The lowest orders that were compared lie within 1 meV per magnetic atom of each other, so in this method the crystal would order only below about 10 K, if at all, unless other pairs of spins couple more strongly.", "Spins are opposed in all of the Mn–Mn pairs at 6.33 Å and in all at 7.51 Å. The spins form alternating (101) layers, 3.8 Å apart. With its spins parallel, the net moment is 5.00 μB per formula unit, which counts the spin outside the spheres too.", "This is the lowest state found from seven collinear starts. The list's distances and energies, per Mn, are from rougher runs with fewer k-points, on the structure relaxed from parallel spins. With the full k-points, and relaxed only where that promised a gain, this state lies 0.8 meV per Mn below parallel spins. Relaxing this order promised next to no gain, so its structure is the one to which the parallel start relaxed. The list leaves out further states, from −0.3 up."]}}